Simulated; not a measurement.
{"material": "amorphous Al₅₆Si₄₄ oxynitride with 5% N", "nominal_atomic_percent": {"Al": 20.91, "N": 3.13, "O": 59.53, "Si": 16.43}, "how_its_cells_were_made": "The learned potential PET-MAD-S 1.6 cooled 6 melts of about 100 atoms (starting temperature 3900 to 4200 K) at 86 to 92 K/ps, with its pressure corrected to DFT's, to 45% of their starting temperature, and then to 300 K in a few ps. VASP, in r²SCAN+rVV10 without spin, then relaxed each glass's atoms and volume at 0 K. Springs kept the hot anions from pairing. So fast a quench leaves more disorder than a real glass has, and the composition may really crystallise or unmix.", "cell": "Number 6 of 6. One cell's values scatter about the glass's.", "atoms_in_the_cell": {"Al": 20, "N": 4, "O": 58, "Si": 17}, "structure": {"method": "A learned potential's quench, last relaxed in r²SCAN+rVV10 by our DFT code.", "cubic_cell_side_angstrom": 10.636, "positions_angstrom": {"Al": [[6.71, 1.89, 8.63], [1.29, 7.98, 0.27], [7.23, 9.26, 9.95], [5.6, 5.63, 4.85], [6.15, 7.78, 1.43], [9.7, 2.82, 7.67], [2.98, 0.99, 3.06], [5.69, 4.33, 9.86], [2.35, 8.93, 8.14], [6.21, 7.89, 6.12], [9.96, 5.51, 7.8], [0.53, 2.15, 4.76], [8.9, 4.52, 10.55], [7.66, 6.61, 9.34], [4.99, 9.9, 3.88], [9.43, 4.1, 2.62], [0.44, 2.38, 10.07], [3.94, 6.19, 7.55], [4.33, 7.15, 10.01], [8.17, 1.63, 5.79]], "N": [[1.76, 3.57, 10.62], [6.67, 10.61, 3.21], [2.73, 0.06, 8.47], [9.55, 10.41, 2.65]], "O": [[3.56, 7.69, 8.46], [6.27, 3.7, 8.24], [1.45, 0.62, 5.99], [6.49, 2.62, 10.31], [9.33, 5.79, 9.42], [3.77, 1.92, 10.2], [10.19, 7.17, 7.41], [7.15, 2.28, 4.59], [1.52, 3.5, 5.15], [4.59, 5.59, 9.15], [9.56, 9.71, 7.68], [9.56, 3.17, 9.57], [7.43, 9.19, 1.09], [0.62, 9.18, 4.35], [7.05, 8.65, 7.46], [4.43, 4.13, 0.74], [7.97, 1.05, 1.07], [5.23, 1.13, 8.2], [10.02, 2.54, 3.19], [2.91, 10.64, 1.6], [5.35, 9.03, 5.24], [2.46, 5.34, 1.94], [4.89, 8.96, 2.1], [4.75, 5.28, 3.38], [8.67, 8.18, 9.51], [4.6, 1.15, 3.93], [6.07, 2.52, 2.26], [8.26, 3.61, 1.37], [1.18, 1.08, 3.43], [1.36, 6.32, 10.45], [7.05, 6.17, 7.75], [6.37, 4.41, 5.77], [8.89, 5.29, 3.71], [0.8, 8.63, 9.24], [10.38, 4.83, 1.27], [7.46, 0.03, 8.92], [4.77, 10.18, 10.32], [2.58, 2.59, 7.34], [7.83, 10.6, 5.97], [0.46, 1.61, 8.39], [7.16, 5.22, 10.37], [4.72, 6.58, 1.09], [2.06, 8.77, 6.46], [3.06, 8.36, 0.24], [3.06, 10.03, 4.17], [0.46, 4.18, 7.51], [0.23, 1.36, 0.82], [4.93, 6.61, 6.19], [3.06, 2.52, 2.19], [8.08, 2.01, 7.54], [6.16, 7.79, 10.12], [9.16, 7.92, 3.55], [2.74, 5.21, 6.86], [9.85, 2.16, 5.9], [7.21, 6.74, 2.26], [7.03, 6.84, 4.81], [0.49, 8.38, 1.74], [8.71, 4.4, 7.14]], "Si": [[3.88, 9.6, 0.97], [8.12, 6.69, 3.58], [7.08, 4.66, 7.17], [10.33, 8.92, 3.05], [1.88, 3.92, 6.67], [3.18, 2.93, 0.67], [7.89, 10.41, 2.13], [6.16, 1.55, 3.58], [1.85, 9.74, 5.22], [7.17, 2.43, 1.12], [1.33, 5.02, 0.75], [10.53, 1.15, 2.35], [7.96, 9.98, 7.42], [4.12, 0.67, 9.23], [1.83, 1.17, 7.55], [4.09, 5.32, 1.93], [9.98, 8.37, 8.45]]}}, "density": {"method": "The volume that VASP's r²SCAN+rVV10 gave after the learned potential's quench.", "known_error": "It was 4% from the measured density (root mean square) in 45 oxide glasses and dense films.", "g_per_cm3": 2.76}, "thermal_conductivity": {"method": "Calculated by the harmonic theory of Allen and Feldman, in r²SCAN+rVV10 without spin, by our plane-wave PAW DFT code. That relaxed the cell's atoms again at its volume, to 0.003 eV/Å, and found its force constants by perturbation theory, at 500 eV and Γ. They were interpolated to 4×4×4 wavevectors, with the long-ranged forces of the Born charges. A mode's diffusivity sums its couplings to the others by the heat flux, and we gave that sum's delta function a Gaussian's standard deviation of 1.6 meV, which is four spacings of the lower half of the modes. The modes have Bose–Einstein statistics, and the structure is frozen at every temperature. Anharmonicity, the long free paths of sound waves, any electrons' heat and a film's interfaces are left out.", "known_error": "It usually reads low, and it failed its check on films. For about 55 bulk oxide glasses at room temperature, it gave a median 0.8 of the measured value, and 0.65 to 1.1 for eight in ten. About a quarter of those were measured as diffusivities, which we multiplied by our own heat capacities. For 19 oxide and nitride films the median was 0.8 too, but that range was 0.5 to 1.6, and it predicted the changes between one laboratory's films no better than assuming none. In–Zn and In–Ga–Zn oxides read 0.45 to 0.75, and no oxide of Hf or Zr could be checked. Other temperatures are nearly unchecked, and the cold values can be much lower still, as Si₃N₄'s was at 100 K.", "at_300_k_w_per_m_k": 1.1, "along_x_y_and_z_at_300_k_w_per_m_k": [1.08, 1.13, 1.07], "by_temperature_w_per_m_k": {"100 K": 0.453, "150 K": 0.689, "200 K": 0.866, "250 K": 0.997, "300 K": 1.1, "400 K": 1.23, "500 K": 1.31, "600 K": 1.36}}, "dielectric_response": {"method": "Perturbation theory in r²SCAN+rVV10 by our DFT code, on a shifted 2×2×2 mesh, with the ions' part from the harmonic modes at Γ. One soft mode can dominate that part in a cell.", "known_error": "These weren't themselves checked against measurements. In 356 oxide cells both constants were a median 2% above those of a method in VASP, whose static constant erred by about 25% against measured oxides. That one was 1.6 to 1.8 times too high for five of nine films with much La or Zr, and only 0.4 to 0.6 of the four highest measured constants, those of Nb₂O₅, SrTa₂O₆, LaLuO₃ and a bismuth borate.", "electronic_dielectric_constant": 2.58, "static_dielectric_constant": 5.98, "mean_born_charges_e": {"Al": 2.78, "N": -2.02, "O": -1.74, "Si": 3.14}}, "run_times": ["r²SCAN+rVV10 relaxation, perturbation theory with a field and Allen–Feldman sums in our DFT code (99 atoms): 385 s on 16 vCPUs (AMD EPYC)."]}